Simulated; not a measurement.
{"property": "capture of carriers at a defect's level", "host": "crystalline InGaZnO₄, with Ga and Zn ordered in rows", "formula": "InGaZnO4", "space_group": "P2/m", "defect": "Hf on a site of In next to Zn on a site of Ga", "symbol": "Hf_In–Zn_Ga", "level": "(+1/0)", "lies_on": "site 1 of In's 2 kinds (6 O at a mean 2.19 Å in the crystal)", "method": "Every value is calculated by DFT, and not measured, in our plane-wave PAW DFT code. Each is under its method's name: the screened hybrid HSE06; DD-r²SCAN, which is r²SCAN with a share of 1/ε∞ = 0.247 of unscreened exact exchange; the middle-range hybrid HISS; or plain r²SCAN, whose gap is too narrow. The cell has 168 sites, on r²SCAN's lattice, with one mean-value k-point and smooth cutoffs centred on 510 eV (HSE06 and HISS) and 540 eV (DD-r²SCAN and r²SCAN). Each charge's start came from a search of many sites, shapes and spins in r²SCAN and HSE06, on an earlier build. HSE06 relaxed those starts. To find two states that a downhill path joins, one charge's structure is then given the other charge and relaxed. Each method relaxed both states at those spins, and followed each along the line through the minima, with closed shells kept unpolarised. Lower electronic states were searched for at both minima's structures, and not at the other points. The points take a looser SCF tolerance than the default, which moved a test's energy by under 0.2 meV. Where the carrier leaves its orbital on the defect, the difference of the two curves is extended as a straight line. Levels have Kumagai and Oba's correction (Phys. Rev. B 89, 195205), and count from that method's own band edges. The ions beyond the cell are added, as a second vibration that a point charge displaces, to the relaxation energies, Huang–Rhys factors, light, barriers and cross-sections. Cross-sections follow Alkauskas, Yan and Van de Walle (Phys. Rev. B 90, 075202), on each method's anharmonic curves. All take HSE06's electron–phonon coupling with the bands within 26 meV of the edge, uncorrected for the cell's charge, and a point charge's Sommerfeld factor at HSE06's harmonic mean mass. That analysis is by our own code. There is no spin–orbit coupling, dispersion term, vibrational entropy or narrowing of the gap by vibrations.", "lab_check": {"result": "This kind missed most of the marks that were set before it was compared with measurements. Only its levels passed. The figures are HSE06's, mostly for Si, Ge and GaN, and no gate oxide or silicon nitride was checked.", "levels": "Passed in HSE06 and DD-r²SCAN, and missed in the other two. 55 of 57 were found, and missed by 0.13 eV on average (10% of the gap), and by up to 0.67. DD-r²SCAN's missed by 0.13, HISS's by 0.18 and r²SCAN's by 0.28. Differences within a host missed by 0.14 eV, which is 90% of their mean size, though those over 0.2 eV had the right sign in 93% of pairs. The only three in oxides (Ga₂O₃ and ZnO) were all about 0.4 eV too shallow (34 to 71% of their depth). HSE06's gaps of GaN and AlN are 8% too narrow, and the other hybrids' 5 to 16% too wide. Oxides' gaps may be further off.", "relaxation_energies": "Missed. 20 were too large by 0.17 eV on average (53% of the measured mean), as an offset and not a factor, and the other hybrids' were larger still. In GaN about 0.07 eV of that comes from how the measured ones are defined. Changes within a host were good to 28%, and those over 0.1 eV had the right sign in 96% of pairs. Ten phonon energies were 37% too low, largely as they leave out the ions beyond the cell.", "light": "Missed. All 16 energies were too low, by 0.45 eV on average (17%; DD-r²SCAN's missed by 12% and HISS's by 11%) and by up to 1.3 in ZnO, though changes over 0.2 eV within a host all had the right sign. Ten widths in GaN were within 11% on average, but their order was unreliable.", "cross_sections": "Missed badly. 30 of 44 got a value. The 16 that release under three times their relaxation energy were off by a median factor of 10, and by up to 10⁵. The other 14 were off by a median factor of about 6,000, and by up to 10¹⁰ or more, nearly all too low, as were all 7 at attractive centres.", "barriers": "Missed. The cross-sections' own had a value for only 11, which missed by 0.02 eV on average, or as much as their size. Of the 16 classical barriers on the curves, 8 were under 0.1 eV, and the rest were 0.12 to 2.3 eV. So a high barrier or a small cross-section here doesn't show that the real capture is slow."}, "known_error": "A random sample, of 69 levels of 25 defects, was repeated in HSE06 in a cell about twice as large, at one k-point. In gaps over 2 eV the levels moved by 0.3% of the gap on average, the relaxation energies by 1.5% of their mean and the barriers by 5% of theirs. In narrower gaps those were 1.3%, 7% and 27%, the last mostly in a few cases. Cross-sections typically moved under twofold, but at worst by over 10⁵ (in Ge). By the later, fuller set of those repeats, about one in nine distances between the minima, and one in seven Huang–Rhys factors, moved by 10% or more. Searching 26 crossings in all coordinates changed their barriers by about 20% of their mean, and lowered 5 by over 0.1 eV. In a small cell, VASP's HSE06 repeated 172 sums of the two relaxation energies to 0.3% of their mean in the wider gaps, and to 0.5% in the narrower. In one more it ended in another electronic state, and was 55% higher. A barrier that rests on an extended curve is rough. Searching 61 defects again, with three times the random moves, found a lower state at 7 of their 183 stable charges (4%).", "definitions": "Q is the mass-weighted distance along the straight line from the higher charge's minimum (x = 0) to the lower's (x = 1). A charge's relaxation energy is its energy at the other's structure above its own minimum. Its phonon energy is from the cell's curvature along Q about that minimum, and its Huang–Rhys factor counts the phonons in its relaxation. A barrier on the curves is the least classical energy at which the two states meet, with the carrier at its band's edge. Tunnelling or a crossing off the line can make a real activation energy far lower, and a repulsive centre's field adds to it. Marcus's is (released − λ)²/4λ, for the mean relaxation energy λ, where the two are within twofold. A capture is inverted if it releases more than the final charge's relaxation energy. Light's energies are vertical ones, between the level and that band's edge. They're given where they lie in the gap and both charges keep the carrier on the defect, and don't show that it glows. A width is at half height, for a Gaussian. It takes one vibration along the line for all those in the cell, and so is narrower than they would give wherever soft and stiff ones both take part. A cross-section is for direct capture by many phonons alone, into one final structure, and is the coefficient over √(3kT/m), with the density-of-states mass. It leaves out capture through excited or hydrogen-like states, other vibrations, Auger capture and light, so a real one can be far larger. The carrier is taken to be in its band, though many oxides trap holes by themselves. A host's atom between the sites, with an empty site beside it, has sometimes just swung aside by about 1 Å, with its bonds whole. A small v is a vacancy.", "notes_with_values_in_HSE06_unless_they_name_another_method": ["Some of these results are doubtful; see the notes after them."], "band_gap_eV": {"HSE06": 3.02, "DD-r²SCAN": 4.08, "HISS": 4.04, "r²SCAN": 1.79}, "level_above_valence_band_eV": {"HSE06": 0.23, "DD-r²SCAN": 0.86, "HISS": 0.75, "r²SCAN": -0.09}, "distance_between_the_minima_u½Å": {"HSE06": 2.85, "DD-r²SCAN": 3.21, "HISS": 3.29, "r²SCAN": 0.75}, "longest_move_of_an_atom_Å": {"HSE06": 0.15, "DD-r²SCAN": 0.18, "HISS": 0.18, "r²SCAN": 0.03}, "part_of_each_relaxation_energy_from_ions_beyond_the_cell_eV": 0.26, "states": [{"charge": 1, "net_spin_μB": 1, "structure_in_HSE06": "One Hf lies 0.43 Å from a 6-fold site of In, with 7 O at 2.09 to 2.33 Å. One Zn lies on a 5-fold site of Ga, with 5 O at 1.95 to 2.12 Å. Those two atoms are 3.25 Å apart.", "relaxation_is_a_rough_one_from_an_extended_curve_in": "HSE06 and r²SCAN", "relaxation_energy_eV": {"HSE06": 0.59, "DD-r²SCAN": 0.83, "HISS": 1.01, "r²SCAN": 0.31}, "phonon_energy_meV": {"HSE06": 24, "DD-r²SCAN": 26, "HISS": 27, "r²SCAN": 28}, "Huang_Rhys_factor": {"HSE06": 18.0, "DD-r²SCAN": 25.0, "HISS": 31.0, "r²SCAN": 5.6}}, {"charge": 0, "net_spin_μB": 0, "structure_in_HSE06": "One Hf lies 0.44 Å from a 6-fold site of In, with 7 O at 2.07 to 2.36 Å. One Zn lies on a 5-fold site of Ga, with 5 O at 1.99 to 2.16 Å. Those two atoms are 3.28 Å apart.", "relaxation_energy_eV": {"HSE06": 1.1, "DD-r²SCAN": 1.3, "HISS": 1.39, "r²SCAN": 0.34}, "phonon_energy_meV": {"HSE06": 31, "DD-r²SCAN": 31, "HISS": 31, "r²SCAN": 34}, "Huang_Rhys_factor": {"HSE06": 31.0, "DD-r²SCAN": 38.0, "HISS": 40.0, "r²SCAN": 6.0}}], "electron_capture": {"reaction": "Hf_In–Zn_Ga(+1) + e⁻ → Hf_In–Zn_Ga(0)", "centre": "attractive", "energy_released_eV": {"HSE06": 2.79, "DD-r²SCAN": 3.22, "HISS": 3.3, "r²SCAN": 1.88}, "barrier_on_the_curves_eV": {"HSE06": 0.52, "DD-r²SCAN": 0.7, "HISS": 0.67, "r²SCAN": 1.43}, "Marcus's_barrier_eV": {"HSE06": 1.11, "DD-r²SCAN": 1.09, "HISS": 0.92, "r²SCAN": 1.85}, "emitted_light_eV": {"HSE06": 1.69, "DD-r²SCAN": 1.92, "HISS": 1.91, "r²SCAN": 1.54}, "its_width_at_0_K_eV": {"HSE06": 0.51, "DD-r²SCAN": 0.52, "HISS": 0.53, "r²SCAN": 0.35}, "absorbed_light_that_frees_the_carrier_eV": {"DD-r²SCAN": 4.05}, "doubts_on_the_cross_section": "The coupling along the line is very weak, as it is where symmetry forbids it, so other vibrations, or a band just past the edge, may carry the capture. An attractive centre often captures much faster through its hydrogen-like states.", "direct_multiphonon_cross_section_at_300_K_cm²": {"HSE06": 1.1e-22, "DD-r²SCAN": 2e-24, "HISS": 3.8e-24, "r²SCAN": "under 1e-24"}, "its_range_among_the_hybrids_in_decades": 1.7, "in_HSE06": {"coupling_eV_per_u½Å": 0.003, "coupling_taken_at": "Hf_In–Zn_Ga(+1)", "Sommerfeld_factor_at_300_K": 6.9, "coefficient_at_300_K_cm³_per_s": 2.5e-15, "cross_section_cm²": {"150 K": 2.2e-24, "450 K": 1.9e-21}, "its_activation_energy_near_300_K_eV": 0.18}}, "hole_capture": {"reaction": "Hf_In–Zn_Ga(0) + h⁺ → Hf_In–Zn_Ga(+1)", "centre": "neutral", "energy_released_eV": {"HSE06": 0.23, "DD-r²SCAN": 0.86, "HISS": 0.75, "r²SCAN": -0.09}, "barrier_rests_on_an_extended_curve_in": "HSE06, DD-r²SCAN and HISS", "barrier_on_the_curves_eV": {"HSE06": 0.08, "DD-r²SCAN": 0.0, "HISS": 0.04, "r²SCAN": 0.13}, "Marcus's_barrier_eV": {"HSE06": 0.11, "DD-r²SCAN": 0.01, "HISS": 0.04, "r²SCAN": 0.13}, "absorbed_light_that_frees_the_carrier_eV": {"HSE06": 1.33, "DD-r²SCAN": 2.16, "HISS": 2.13, "r²SCAN": 0.25}, "doubts_on_the_cross_section": "A value over 2.1e-14 cm² passes what s-wave scattering allows at 300 K, so it only shows that the capture is very fast.", "direct_multiphonon_cross_section_at_300_K_cm²": {"HSE06": 3.9e-15, "DD-r²SCAN": 5.6e-14, "HISS": 1.3e-14, "r²SCAN": 1.6e-17}, "its_range_among_the_hybrids_in_decades": 1.2, "in_HSE06": {"coupling_eV_per_u½Å": 0.038, "coupling_taken_at": "Hf_In–Zn_Ga(+1)", "Sommerfeld_factor_at_300_K": 1.0, "coefficient_at_300_K_cm³_per_s": 3.2e-08, "cross_section_cm²": {"150 K": 2.4e-15, "450 K": 5.3e-15}, "its_activation_energy_near_300_K_eV": 0.02}}, "agreement_between_methods": {"the_level_lies": {"in the gap's lower half": "HSE06, DD-r²SCAN and HISS", "outside the gap": "r²SCAN"}, "the_lower_barrier_on_the_curves_is": {"the hole's": "HSE06, DD-r²SCAN, HISS and r²SCAN"}, "the_electron's_capture_is": {"inverted": "HSE06, DD-r²SCAN, HISS and r²SCAN"}, "the_hole's_capture_is": {"not inverted": "HSE06, HISS and r²SCAN", "inverted": "DD-r²SCAN"}, "range_of_λ_among_the_hybrids_as_percent_of_its_mean": 34}, "atoms_in_HSE06": {"orbital_that_takes_the_carrier": "By Löwdin's projections at x = 0.5 and one k-point, which can make like atoms differ, it has 52% on O6 (mostly p), 8% on O12 (mostly p) and 6% on O11 (mostly p), and 6% on the half of the atoms that is furthest from the defect.", "bonds_and_near_distances_that_change_most_Å_from_+1_to_0": ["Zn2–O6 2.501 → 2.208", "O6–Zn1 2.118 → 1.993", "Zn3–O6 2.053 → 1.954", "Zn2–O14 1.936 → 2.032", "Ga1–O6 1.933 → 1.850", "Zn3–O13 2.324 → 2.405"], "columns": "atom | place at x = 0, in Å from the defect's middle | move to x = 1, in Å | moments at x = 0 and 1, in μB | Bader charges likewise", "nearest_atoms": ["Hf1 | 0.79 0.52 1.32 | -0.01 -0.01 -0.01 | 0.00 0.00 | 2.77 2.77", "Zn1 | -0.79 -0.52 -1.32 | -0.10 0.06 -0.02 | 0.01 0.00 | 1.36 1.36", "O1 | -0.81 -2.45 -1.59 | -0.01 0.03 0.00 | 0.00 0.00 | -1.32 -1.33", "O2 | 0.82 0.53 -0.90 | -0.02 -0.01 0.00 | 0.00 0.00 | -1.34 -1.34", "O3 | -0.96 -0.47 0.72 | 0.01 -0.01 0.02 | 0.02 0.00 | -1.33 -1.34", "O4 | 2.55 -0.46 0.78 | 0.00 0.00 0.00 | 0.00 0.00 | -1.34 -1.34", "O5 | 0.83 2.53 0.77 | 0.01 -0.01 0.00 | 0.00 0.00 | -1.34 -1.34", "O6 | -2.56 0.63 -1.46 | 0.00 -0.03 -0.14 | 0.74 0.00 | -0.85 -1.33", "O7 | -0.79 -0.34 -3.44 | 0.05 -0.02 -0.06 | 0.01 0.00 | -1.32 -1.33", "O8 | 0.79 -1.26 2.64 | 0.01 0.00 0.01 | 0.00 0.00 | -1.34 -1.35", "O9 | -0.75 1.42 2.65 | 0.00 0.00 0.00 | 0.00 0.00 | -1.34 -1.35", "O10 | 2.37 1.43 2.77 | 0.01 0.00 0.01 | 0.00 0.00 | -1.36 -1.36", "Zn2 | -2.52 0.47 -3.96 | 0.00 0.03 0.15 | 0.02 0.00 | 1.35 1.36", "Zn3 | -4.26 -0.50 -1.25 | 0.09 0.06 0.00 | 0.01 0.00 | 1.36 1.35", "Ga1 | -2.51 2.56 -1.27 | 0.00 -0.13 -0.03 | 0.00 0.00 | 1.99 1.98", "O11 | -4.13 -0.42 0.72 | -0.03 -0.01 0.03 | 0.04 0.00 | -1.29 -1.31", "O12 | -2.48 2.37 -3.42 | 0.00 0.10 -0.12 | 0.07 0.00 | -1.30 -1.34", "O13 | -4.22 -0.48 -3.57 | -0.04 -0.02 -0.08 | 0.01 0.00 | -1.33 -1.34", "O14 | -2.55 0.47 -5.89 | 0.00 0.00 0.06 | 0.01 0.00 | -1.31 -1.30"]}, "curves_in_HSE06": {"columns": "x | Q in u½Å | the cell's energy in eV above its own minimum, of Hf_In–Zn_Ga(+1) | of Hf_In–Zn_Ga(0). Brackets mark a point that the curve leaves out, as one charge's electrons are changing their state there or before it, and a dash one that wasn't obtained.", "points": ["-1.98 | -5.65 | 2.600 | 6.430", "-1.47 | -4.19 | 1.403 | 4.610", "-0.99 | -2.81 | 0.612 | 3.086", "-0.55 | -1.55 | 0.179 | 1.929", "0.00 | 0.00 | 0.000 | 0.842", "0.25 | 0.71 | 0.031 | 0.484", "0.50 | 1.42 | 0.108 | 0.220", "0.75 | 2.14 | 0.195 | 0.056", "1.00 | 2.85 | (0.270) | 0.000", "1.40 | 3.98 | (0.457) | 0.151", "1.78 | 5.08 | – | 0.619", "2.16 | 6.15 | – | 1.425", "2.53 | 7.20 | – | 2.637"]}, "repeats": {"HSE06_in_84_sites_at_one_k_point": {"note": "A relaxation energy is a rough one, from an extended curve.", "level_above_valence_band_eV": 0.21, "distance_u½Å": 2.82, "relaxation_energies_eV": [0.77, 1.08], "barriers_eV": {"electron": 0.54}}, "HSE06_in_336_sites_at_one_k_point": {"note": "A relaxation energy is a rough one, from an extended curve.", "level_above_valence_band_eV": 0.22, "distance_u½Å": 2.9, "relaxation_energies_eV": [0.56, 1.1], "barriers_eV": {"electron": 0.52, "hole": 0.07}, "cross_sections_at_300_K_cm²": {"electron": 1.6e-22, "hole": 3.6e-15}}}, "host_crystal": {"primitive_cell_Å": ["6.6346 0.0248 0.0275", "-1.6479 2.8543 0.0000", "1.6985 0.9806 8.6074"], "supercell_matrix": [[-2, -3, 1], [0, 3, -1], [-1, -3, -1]], "nearest_image_Å": 13.2, "means_over_directions_in_r²SCAN": {"optical_permittivity": 4.05, "static_permittivity": 11.9, "mean_longitudinal_optical_phonon_meV": 70}, "masses_of_one_band_and_valley_in_HSE06": {"electron": {"density_of_states": 0.25, "harmonic_mean": 0.25}, "hole": {"density_of_states": 2.1, "harmonic_mean": 1.7}}}, "notes_on_the_results": {"notes_with_values_in_HSE06_unless_they_name_another_method": ["This Hf_In–Zn_Ga(+1) lies 0.17 eV above the lowest that was found at that charge, and so is metastable. The level between the two charges' lowest states is at 0.40 eV from the valence band's edge.", "In DD-r²SCAN and HISS the carrier changes its orbital on the defect between the minima. The curves keep to one orbital, so barriers beyond that change are less sure.", "In r²SCAN the level lies outside the gap, so one of the two charges would give up its carrier to a band."]}, "run_times": ["HSE06 relaxation and search for lower electronic states in our DFT code, 4 runs (168 atoms): 23 to 45 s each on one H100.", "HSE06 in our DFT code: both charges' relaxations, the points of both curves, and the searches for lower electronic states, 3 runs (84 to 336 atoms): 103 to 783 s each on one H100.", "HSE06 relaxation of the perfect supercell, and band edges in the primitive cell, in our DFT code, 3 runs (84 to 336 atoms): 17 to 28 s each on one H200.", "HSE06 electron–phonon couplings with the band edges in our DFT code, 2 runs (168 to 336 atoms): 168 to 744 s each on one H100.", "DD-r²SCAN in our DFT code: both charges' relaxations, the points of both curves, and the searches for lower electronic states (168 atoms): 307 s on one H100.", "DD-r²SCAN relaxation of the perfect supercell, and band edges in the primitive cell, in our DFT code (168 atoms): 27 s on one H200.", "HISS in our DFT code: both charges' relaxations, the points of both curves, and the searches for lower electronic states (168 atoms): 353 s on one H100.", "HISS relaxation of the perfect supercell, and band edges in the primitive cell, in our DFT code (168 atoms): 41 s on one H200.", "r²SCAN in our DFT code: both charges' relaxations, the points of both curves, and the searches for lower electronic states (168 atoms): 1,271 s on 32 vCPUs (AMD EPYC 9755).", "r²SCAN relaxation of the perfect supercell, and band edges in the primitive cell, in our DFT code (168 atoms): 18 s on 32 vCPUs (AMD EPYC).", "two points in the RPA on HSE06's orbitals in our DFT code, in the small cell, 2 runs (84 atoms): 168 to 293 s each on one H100."]}